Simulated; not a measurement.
{"formula": "Y3ScO6", "space_group": "Ia-3", "property": "point defect", "of": {"defect": "N on O's site"}, "method": {"name": "r²SCAN supercell at one k-point, searched from several starting structures in PBEsol, relaxed in VASP, given its energies by single points in our DFT code, corrected for its size, and set against HSE06's band edges", "program": "VASP 6.6.1 for the supercells' structures, with our DFT code for their energies, our DFT code for the band edges and the permittivity, and pydefect 0.10.1 for the correction", "known_error": "Twenty-four acceptors' levels were 0.26 eV from measured ones on average, and mostly too deep; formation energies were 0.5 eV off for Schottky and Frenkel pairs, nearly all in halides, and a like calculation of neutral oxygen vacancies was 0.8 eV off. All those tests but the oxygen vacancies' had VASP's energies for the supercells, and not our DFT code's. The cells weren't relaxed again in our DFT code, which would usually change the energies only slightly. A capture's relaxation and emission peak are more sensitive to that."}, "notes": ["No charge more positive than +3 was calculated, though it may reach one, so a level may be missing, and the formation energy too high. Each charge's spin was chosen at a k-point that splits degenerate levels, and in PBEsol unless another came close there, so a higher one may be the true one. Only the nearest neighbours are listed, so longer bonds may be left out. HSE06 often makes so wide a gap too narrow, by a few tenths of an eV or, in the widest, by over 2 eV, so levels may lie further from one edge or both than is given, and one just inside the true gap may be missed. The edges' error also passes into the formation energies of charged states, and of those with a shallow or localised carrier.", "The remaining notes are on the crystal's structure and ground state.", "The gap in r²SCAN is typically 20 to 30% too narrow, by our tests."], "caution": "The crystal's structure or ground state is in some doubt; see the notes after the results.", "structure": {"cell": {"a": 10.421}, "sites": [["Y", "24d", 0.2856, 0, 0.25], ["Sc", "8a", 0, 0, 0], ["O", "48e", 0.0921, 0.1357, 0.6277]], "relaxed_in": "r²SCAN", "starting_structure": "an ordered model of a disordered alloy, made by putting other elements into a structure from the Materials Project or the Crystallography Open Database and relaxing it with the learned potential PET-OMat"}, "values": {"host_band_gap_eV": 5.37, "stable_charges": [3, 2, 0, -1], "further_charges_may_be_stable": true, "transition_levels": [{"charges": "+3/+2", "above_valence_band_eV": 1.44, "below_conduction_band_eV": 3.93}, {"charges": "+2/0", "above_valence_band_eV": 1.61, "below_conduction_band_eV": 3.76}, {"charges": "0/-1", "above_valence_band_eV": 2.36, "below_conduction_band_eV": 3.0}], "formation_energy_with_fermi_level_at_valence_band_top_eV": {"+3": null, "+2": null, "+1": null, "0": 2.45, "-1": 4.81}, "formation_energy_with_fermi_level_in_mid_gap_eV": 2.13, "growth_for_these_energies": {"favours_the_defect": "most", "chemical_potentials_from_elements_at_0_K_eV": {"N": -1.03, "O": -4.21}, "in_equilibrium_with": ["the phases into which the crystal would decompose, in its place", "N₂ gas at 1000 K and 1 bar", "solid Sc₂O₃ from the Materials Project", "solid ScN from the Materials Project"]}, "unpaired_electrons": {"+3": null, "+2": null, "0": 1, "-1": 0}, "capture_of_a_carrier": {"charge_before": 0, "captures": "electron", "zero_phonon_line_eV": 3.0, "relaxation_energy_eV": null, "mean_phonon_energy_meV": null, "huang_rhys_factor": null, "classical_barrier_to_nonradiative_capture_eV": null, "emission_peak_if_radiative_eV": null, "emission_width_at_300_K_eV": null}}, "ground_state": {"method": "r²SCAN", "program": "our DFT code", "energy_above_hull_meV_per_atom": 29, "magnetic_order": "none"}, "notes_on_the_results": {"notes": ["Charges from +3 to −1 were calculated, in a supercell of 80 atoms whose images lie 10.4 Å apart. There, at one mean-value k-point, away from Γ, VASP relaxed 20 defect structures with PBEsol, and then, with r²SCAN, the best at each charge that the defect held. A relaxation stops, often at its first step in the second functional, once it is predicted to gain under 4 meV more in the first or 8 meV in the second, and that gain is counted. One that runs out of steps may have up to 50 meV left. The size correction (after Kumagai and Oba) uses a static permittivity of 14.5.", "Aligned by the mean electrostatic potential, HSE06's valence-band top lies 0.73 eV below r²SCAN's, and its conduction-band bottom 0.30 eV above r²SCAN's, whose gap is 4.34 eV with the supercell's settings. Unless it is said below, a deep level stays put while those edges move, so its depth changes by that edge's shift.", "The formation energies and levels are from single points in our DFT code with r²SCAN, at the same k-point, on the structures that VASP relaxed: the perfect cell's and the defect's at charges of +3, +2, +1, 0 and −1. The elements' energies are our DFT code's too, as the chemical potentials are. The structures, the spins, the orbitals that decide which states count and the relaxation that follows a capture are VASP's. So are r²SCAN's own gap and band edges above.", "The level (+2/0) takes more than one electron at once, but a charge between may be stable, so a negative U isn't shown.", "At a charge of −1, it has 1 Sc at 2.05 Å and 3 Y at 2.21 to 2.26 Å, where O had 1 Sc at 2.17 Å and 3 Y at 2.25 to 2.29 Å. At a charge of 0, with one unpaired electron and 68% of the atoms' spin on one N, it has 1 Sc at 2.18 Å and 3 Y at 2.29 to 2.35 Å, where O had 1 Sc at 2.17 Å and 3 Y at 2.25 to 2.29 Å. At a charge of +2, with one unpaired electron and 87% of the atoms' spin on one N and one O, it has 1 O at 1.37 Å, 1 Sc at 2.31 Å and 1 Y at 2.33 Å, where O had 1 Sc at 2.17 Å and 3 Y at 2.25 to 2.29 Å (of which 2 Y are now 2.64 to 3.07 Å away), and lies 0.8 Å off the site, and one O atom has moved 1.0 Å towards the defect's site. At a charge of +3, with two unpaired electrons and 85% of the atoms' spin on one N and one O, it has 1 O at 1.27 Å and 1 Y at 2.43 Å, where O had 1 Sc at 2.17 Å and 3 Y at 2.25 to 2.29 Å (of which 2 Y are now 2.67 to 3.31 Å away and 1 Sc is now 2.56 Å away), and lies 0.9 Å off the site, and one O atom has moved 1.0 Å towards the defect's site.", "These energies put the crystal 24 meV per atom above its competing phases of other formulas, which is within the functional's error, so it is taken as level with them, which narrows the chemical potentials' range or fixes them.", "At a charge of 0 the defect can capture an electron from the conduction-band bottom, which frees 3.00 eV. The energy that the atoms then give to phonons is too sensitive to the small forces that were left on the initial structure, so it isn't given, and nor is what follows from it. Any error in HSE06's gap passes into these energies.", "N₂ and O₂ are taken as no richer than at 1000 K and 1 bar, and all else is at 0 K. With the Fermi level near enough to the valence-band top, or less than 0.55 eV below the conduction-band bottom, its energy is below zero, so it would form until it had pushed the Fermi level back.", "With two or more holes, this defect may have a lower structure than the search found, since the atoms around it can then bond or move in more ways than were tried. So the values that this is likeliest to change aren't given, and the others are for the structures that were found.", "The remaining notes are on the crystal's structure and ground state.", "The crystal lies 29 meV per atom above another structure of this formula, one built by analogy with a form of Ho₃ScO₆, in space group R-3."]}, "run_times": {"this_property": ["Our DFT code, r²SCAN single point, 7 runs: from 14 s (40 atoms, 3×3×3 k-mesh) to 2.8 min (80 atoms, 1 k-point, spin-polarised, charged cell) on 4 vCPUs (Intel Xeon), summing to 12 min.", "Our DFT code, HSE06 single point with band energies (40 atoms, 2×2×2 k-mesh, bands at 1 k-point): 62 s on 16 vCPUs (AMD EPYC).", "Our DFT code, r²SCAN single point with band energies (40 atoms, 32 k-points, bands at 4 k-points): 19 s on 4 vCPUs (Intel Xeon).", "Our DFT code, r²SCAN DFPT Γ-point phonons, permittivity and Born charges with their ground state (40 atoms, 3×3×3 k-mesh, further k-points of its own for the field's response): 97 s on 16 vCPUs (AMD EPYC).", "pydefect, finite-size charge corrections, 24 runs: 2 to 3 s each on 4 vCPUs, summing to 60 s.", "Its runs, timed or not, include those on the perfect crystal, and any on an element, but not those behind its hull of competing phases."]}}